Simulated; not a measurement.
{"material": "amorphous SiO₂/largely crystalline HfO₂ with an oxide layer of 75% Dy and 25% B", "family": "dipole layers between amorphous silica and largely crystalline hafnia", "design": {"dopant": "Dy", "codopant": "B", "share": 25}, "added_cations_1e14_per_cm2": {"B": 1.81, "Dy": 5.44}, "method": "Learned potentials made this structure. NEP89 quenched the two films, and PET-MAD relaxed them, and then, with every mass set to 25 u, melted the middle of the stack at 5000 K, held it at 3200 K for 4.5 ps, cooled it to 1400 K in 9 ps and then to 100 K, and relaxed it. r²SCAN in our DFT code at 500 eV (PAW, Γ point, dipole correction) then relaxed it for up to 12 steps, towards 0.12 eV/Å. Atoms tagged 0 stayed where the potentials put them, and those tagged 2 moved as one body. The undoped stacks' and crystalline oxides' values were calculated beforehand in our DFT code, with the same PAW files. A threshold shift is the vacuum step of a blank, which is the same stack with a layer of HfO₂, less this stack's. The learned potential is poor for open 4f shells, so it melted Y in place of Dy, and only the DFT relaxation tells the two apart. There Dy is trivalent, with its 4f electrons held in the core, so their levels are left out of the gap.", "check_against_measurements": "This method missed its check: for six elements, differences between mean shifts were 0.32 V off, where 0.25 was allowed and predicting no change gives 0.44. That supports a large change's direction, and not its size. The other quantities are unchecked. No measured shift was compared for B. Measured with Dy alone, in other stacks: about −0.25 V from a 1 nm cap, of which an unknown share reached the interface (Van Elshocht et al., Journal of Vacuum Science and Technology B 27, 209, 2009).", "limits": "There is no silicon channel, gate metal or fixed charge, and the layer was put at the interface by hand. The potentials have no explicit long-range electrostatics. PET-MAD's energies favour large dipoles more than r²SCAN's do, so it probably exaggerates differences between layers. The slab's free faces can set its gap. The melt's height is fixed by an assumed volume for each oxide, which the added thickness mostly repeats.", "note": "This is one small glass. Its step scatters from glass to glass by 0.6 to 1.2 V, depending on the layer, so only the mean of many is a prediction. A state's shares are as our DFT code divides it among the atoms, and another division would give other shares.", "caution": "Some of these results are doubtful; see the notes after them.", "zero_of_the_shifts": "The blank only adds HfO₂ to HfO₂, which should shift nothing, yet its vacuum step lies 0.26 ± 0.05 V from that of the stack with no layer, for an unknown cause. So the zero of these shifts is unsure by about that much, and those from the blank were mostly more negative than the measured ones. This layer's mean shift is negative from the blank and positive from the stack with no layer, so the calculation doesn't show which way it moves a threshold.", "threshold_shift_of_all_cells_V": {"mean": -0.259, "standard_error": 0.069, "cells": 128, "mean_from_the_stack_with_no_layer": 0.006}, "r2SCAN": {"vacuum_step_hafnia_less_silica_eV": -1.946, "slab_gap_eV": 3.837, "highest_filled_state_shares": {"O": 0.95, "Si": 0.03, "Hf": 0.0, "Dy": 0.02, "B": 0.0}, "lowest_empty_state_shares": {"O": 0.41, "Si": 0.0, "Hf": 0.59, "Dy": 0.0, "B": 0.0}, "threshold_shift_V": 0.155, "largest_force_left_eV_per_angstrom": 0.326, "dopants": {"B": {"effective_coordination_number": 2.95, "oxygen_bond_angstrom": 1.367, "share_of_its_oxygens_on_Si": 0.5, "share_of_its_oxygens_on_Hf": 0.33}, "Dy": {"effective_coordination_number": 5.31, "oxygen_bond_angstrom": 2.271, "share_of_its_oxygens_on_Si": 0.38, "share_of_its_oxygens_on_Hf": 0.72}}, "Si_O_Si_bridges": 41, "oxygens_on_one_Si": 14, "O_O_bonds": 0}, "structure_from_the_learned_potentials": {"cell_angstrom": [10.5, 10.5, 29.0], "elements": "O O Si O Si O Si O O O O Si O Si O O Si O O O O O O Si O O O O Si O O O Si Si Si O O Si O O Si O Si O O Si Si O O Si O Si Si O Si Si O O O O O O O O O O O Si O O Si Si Hf O O Hf O Hf Hf O O O O O O Hf O Hf O O O O O Hf Hf O Hf Hf O O Hf Hf O O Hf Hf Hf O O Hf O Hf O O O O O O Hf Hf O O O Hf O Hf O O O O O O O O O O O O Hf O O O Hf Hf O O O O O O Dy O Dy O O Dy Dy Dy O Dy B O B O", "tags": "11100011000100101010111111001111011110100100110001010000101110011011010122222211221222221121222212211121121121211122221212121121112111112112112111111111111111111111", "positions_angstrom": [[7.057, 5.273, 10.452], [3.731, 6.866, 9.119], [10.074, 4.023, 12.257], [10.055, 2.446, 8.95], [4.059, 4.326, 6.0], [10.076, 6.903, 7.792], [10.334, 9.205, 13.521], [6.372, 0.993, 14.659], [9.13, 8.247, 5.913], [6.52, 6.773, 7.755], [8.006, 0.011, 5.845], [4.048, 8.219, 9.984], [5.602, 4.932, 5.934], [1.937, 6.441, 5.692], [1.129, 7.242, 9.765], [5.473, 0.71, 6.582], [6.244, 5.047, 14.732], [7.048, 4.171, 7.987], [7.63, 5.477, 15.506], [9.766, 10.467, 7.698], [9.448, 0.594, 10.258], [5.667, 8.184, 9.913], [3.448, 9.575, 9.279], [3.05, 0.65, 9.36], [4.827, 4.526, 9.587], [8.397, 6.656, 12.137], [3.003, 5.303, 5.154], [2.064, 6.485, 7.317], [0.188, 1.722, 10.343], [8.432, 3.974, 12.232], [2.23, 4.879, 9.814], [6.356, 8.14, 15.234], [3.913, 1.186, 6.426], [8.528, 8.097, 11.384], [6.381, 4.157, 9.495], [4.144, 1.462, 10.224], [10.462, 5.094, 11.079], [9.46, 9.825, 6.208], [6.362, 5.335, 13.132], [7.665, 1.368, 8.04], [1.809, 9.397, 5.95], [8.157, 7.973, 9.797], [6.841, 5.403, 6.932], [6.835, 9.361, 7.958], [7.371, 8.984, 12.18], [1.337, 5.9, 10.746], [6.793, 7.977, 8.814], [0.389, 10.054, 5.424], [3.007, 0.001, 5.717], [5.57, 1.646, 10.902], [3.948, 2.685, 5.708], [3.537, 5.247, 8.938], [1.074, 7.456, 8.153], [0.328, 6.162, 5.387], [9.141, 1.09, 8.714], [9.542, 6.713, 6.265], [5.306, 2.039, 12.458], [3.537, 4.511, 7.481], [1.614, 1.007, 10.04], [6.53, 2.703, 10.174], [9.496, 8.119, 14.475], [3.166, 1.264, 7.872], [1.465, 8.93, 7.512], [0.178, 2.587, 11.704], [1.95, 6.252, 12.171], [2.218, 7.992, 5.188], [1.409, 6.124, 15.992], [7.534, 5.292, 11.99], [8.254, 5.712, 6.152], [3.728, 8.305, 11.516], [6.946, 0.243, 7.088], [5.114, 0.93, 13.62], [9.872, 8.776, 23.409], [2.868, 2.279, 21.84], [8.117, 4.683, 23.835], [8.12, 0.868, 22.32], [9.866, 2.281, 21.837], [4.619, 0.868, 22.323], [3.002, 0.844, 16.146], [9.943, 1.355, 18.156], [2.868, 7.526, 21.823], [1.12, 9.92, 23.841], [3.186, 7.652, 15.608], [8.123, 9.925, 23.841], [9.87, 4.999, 22.021], [6.37, 8.777, 23.413], [6.368, 10.253, 22.031], [1.121, 6.114, 22.303], [8.3, 1.085, 20.215], [8.12, 0.426, 16.453], [4.616, 9.924, 23.846], [3.226, 6.385, 17.603], [9.875, 7.527, 21.821], [2.87, 3.532, 23.421], [6.369, 3.535, 23.416], [8.117, 2.239, 23.792], [2.662, 2.314, 19.767], [9.868, 3.533, 23.419], [9.871, 10.253, 22.025], [5.85, 3.513, 15.074], [4.847, 10.333, 18.652], [7.819, 4.956, 17.562], [4.621, 2.237, 23.797], [4.62, 1.862, 16.77], [6.256, 7.409, 19.701], [1.12, 0.868, 22.319], [9.782, 2.601, 19.775], [1.261, 6.158, 20.203], [1.119, 7.478, 23.779], [8.211, 0.062, 18.48], [1.12, 4.677, 23.837], [6.041, 2.842, 19.601], [3.674, 0.819, 14.279], [1.6, 8.433, 18.894], [6.37, 5.0, 22.015], [8.122, 7.484, 23.774], [6.365, 2.279, 21.836], [2.871, 4.997, 22.023], [2.916, 7.094, 19.608], [8.12, 6.117, 22.301], [4.12, 3.534, 19.16], [4.621, 4.681, 23.837], [8.012, 6.485, 20.094], [2.869, 8.775, 23.411], [9.633, 9.216, 18.736], [5.076, 7.612, 16.481], [1.115, 2.234, 23.794], [6.337, 6.583, 17.846], [2.107, 2.599, 16.209], [4.377, 8.625, 19.546], [6.372, 7.53, 21.822], [4.944, 5.75, 15.457], [1.019, 0.936, 20.226], [1.102, 0.033, 16.526], [8.462, 3.164, 16.527], [1.063, 3.42, 19.439], [4.623, 7.484, 23.774], [6.714, 9.241, 18.846], [6.675, 2.126, 16.343], [2.869, 10.252, 22.027], [8.092, 3.693, 19.367], [4.679, 1.241, 20.217], [4.62, 6.116, 22.302], [0.937, 10.25, 18.517], [6.382, 0.222, 10.87], [5.472, 9.959, 12.951], [4.693, 6.177, 20.198], [6.101, 3.784, 17.72], [9.878, 8.791, 11.956], [9.474, 6.017, 17.506], [10.024, 7.139, 19.356], [4.458, 9.612, 16.86], [9.905, 6.039, 15.154], [2.862, 0.693, 18.432], [1.4, 9.138, 13.653], [3.969, 3.984, 16.791], [2.885, 7.728, 13.303], [7.664, 9.615, 14.589], [6.468, 1.303, 18.354], [10.155, 1.61, 15.856], [6.353, 9.849, 11.9], [10.424, 4.378, 13.79], [2.503, 6.744, 16.391], [9.693, 0.141, 14.077]]}, "structure_after_r2SCAN": {"cell_angstrom": [10.5, 10.5, 29.0], "elements": "O O Si O Si O Si O O O O Si O Si O O Si O O O O O O Si O O O O Si O O O Si Si Si O O Si O O Si O Si O O Si Si O O Si O Si Si O Si Si O O O O O O O O O O O Si O O Si Si Hf O O Hf O Hf Hf O O O O O O Hf O Hf O O O O O Hf Hf O Hf Hf O O Hf Hf O O Hf Hf Hf O O Hf O Hf O O O O O O Hf Hf O O O Hf O Hf O O O O O O O O O O O O Hf O O O Hf Hf O O O O O O Dy O Dy O O Dy Dy Dy O Dy B O B O", "tags": "11100011000100101010111111001111011110100100110001010000101110011011010122222211221222221121222212211121121121211122221212121121112111112112112111111111111111111111", "positions_angstrom": [[7.135, 5.319, 10.37], [3.808, 6.868, 9.016], [10.103, 3.922, 12.194], [10.055, 2.446, 8.95], [4.059, 4.326, 6.0], [10.076, 6.903, 7.792], [10.503, 9.232, 13.339], [6.452, 0.938, 14.417], [9.13, 8.247, 5.913], [6.52, 6.773, 7.755], [8.006, 0.011, 5.845], [4.068, 8.149, 9.99], [5.602, 4.932, 5.934], [1.937, 6.441, 5.692], [1.13, 7.213, 9.761], [5.473, 0.71, 6.582], [6.323, 5.073, 14.551], [7.048, 4.171, 7.987], [7.747, 5.418, 15.282], [9.766, 10.467, 7.698], [9.488, 0.555, 10.232], [5.695, 8.206, 9.949], [3.442, 9.539, 9.38], [3.094, 0.624, 9.354], [4.858, 4.525, 9.597], [8.531, 6.65, 12.08], [3.003, 5.303, 5.154], [2.064, 6.485, 7.317], [0.222, 1.677, 10.3], [8.459, 3.973, 12.198], [2.314, 4.918, 9.885], [6.627, 8.091, 15.112], [3.913, 1.186, 6.426], [8.626, 8.089, 11.294], [6.412, 4.184, 9.478], [4.258, 1.427, 10.125], [10.478, 4.963, 10.986], [9.46, 9.825, 6.208], [6.393, 5.395, 12.966], [7.665, 1.368, 8.04], [1.809, 9.397, 5.95], [8.193, 7.943, 9.734], [6.841, 5.403, 6.932], [6.835, 9.361, 7.958], [7.459, 8.983, 12.07], [1.307, 5.88, 10.749], [6.793, 7.977, 8.814], [0.389, 10.054, 5.424], [3.007, 0.001, 5.717], [5.694, 1.634, 10.767], [3.948, 2.685, 5.708], [3.576, 5.253, 8.933], [1.074, 7.456, 8.153], [0.328, 6.162, 5.387], [9.141, 1.09, 8.714], [9.542, 6.713, 6.265], [5.429, 2.05, 12.308], [3.537, 4.511, 7.481], [1.669, 1.005, 10.034], [6.643, 2.73, 10.11], [9.67, 8.164, 14.312], [3.166, 1.264, 7.872], [1.465, 8.93, 7.512], [0.192, 2.484, 11.689], [1.69, 6.25, 12.25], [2.218, 7.992, 5.188], [1.638, 6.227, 15.373], [7.617, 5.316, 11.897], [8.254, 5.712, 6.152], [3.734, 7.967, 11.502], [6.946, 0.243, 7.088], [5.185, 0.888, 13.392], [10.061, 8.656, 23.072], [3.057, 2.159, 21.503], [8.306, 4.563, 23.498], [8.309, 0.749, 21.983], [10.055, 2.161, 21.5], [4.808, 0.749, 21.986], [3.137, 0.844, 15.878], [10.119, 1.271, 17.825], [3.057, 7.407, 21.486], [1.309, 9.801, 23.504], [3.343, 7.767, 15.665], [8.312, 9.805, 23.504], [10.059, 4.88, 21.684], [6.559, 8.658, 23.076], [6.557, 10.134, 21.694], [1.31, 5.995, 21.966], [8.504, 0.959, 19.891], [8.265, 0.422, 16.154], [4.805, 9.804, 23.509], [3.122, 6.077, 17.314], [10.064, 7.407, 21.484], [3.059, 3.412, 23.084], [6.558, 3.416, 23.079], [8.306, 2.119, 23.455], [2.853, 2.191, 19.433], [10.057, 3.413, 23.082], [10.06, 10.134, 21.688], [5.902, 3.54, 14.89], [5.05, 10.273, 18.26], [8.021, 4.881, 17.314], [4.81, 2.117, 23.46], [4.754, 1.856, 16.567], [6.455, 7.325, 19.371], [1.309, 0.748, 21.982], [9.979, 2.479, 19.453], [1.416, 6.03, 19.878], [1.309, 7.359, 23.442], [8.398, -0.013, 18.141], [1.309, 4.557, 23.5], [6.23, 2.75, 19.302], [3.732, 0.856, 14.014], [1.769, 8.34, 18.638], [6.559, 4.88, 21.678], [8.312, 7.365, 23.437], [6.554, 2.16, 21.499], [3.06, 4.877, 21.686], [3.064, 6.927, 19.23], [8.309, 5.998, 21.964], [4.296, 3.455, 18.92], [4.81, 4.562, 23.5], [8.204, 6.361, 19.745], [3.058, 8.656, 23.074], [9.802, 9.106, 18.317], [5.287, 7.651, 16.322], [1.304, 2.114, 23.456], [6.564, 6.495, 17.561], [2.241, 2.593, 16.006], [4.591, 8.339, 18.685], [6.561, 7.41, 21.485], [5.037, 5.816, 15.264], [1.2, 0.811, 19.887], [1.267, 0.013, 16.203], [8.601, 3.109, 16.27], [1.258, 3.301, 19.152], [4.812, 7.364, 23.437], [6.9, 9.203, 18.658], [6.807, 2.094, 16.064], [3.059, 10.132, 21.69], [8.288, 3.579, 19.095], [4.86, 1.114, 19.884], [4.809, 5.996, 21.965], [1.097, 10.143, 18.161], [6.545, 0.233, 10.72], [5.465, 9.926, 12.68], [4.87, 6.123, 19.886], [6.278, 3.753, 17.482], [9.986, 8.794, 11.806], [9.708, 5.926, 17.172], [10.208, 7.064, 19.031], [4.836, 9.75, 16.411], [10.024, 6.036, 14.857], [3.044, 0.538, 18.115], [1.571, 9.152, 13.464], [4.117, 3.967, 16.549], [2.887, 7.561, 13.339], [7.83, 9.615, 14.372], [6.662, 1.239, 18.04], [10.336, 1.692, 15.523], [6.432, 9.82, 11.706], [10.477, 4.164, 13.747], [2.621, 6.697, 16.131], [9.866, 0.176, 13.852]]}, "notes_on_the_results": {"known_limit": "Where our DFT code holds a lanthanide's 4f shell in the core, it uses pslibrary's PAW files with an added f projector. That projector was set by agreement with VASP, so a repeat in VASP isn't wholly independent. "}, "run_times": ["melt and quench of 2 cells with the learned potential PET-MAD, 64 runs (164 atoms): 3,274 to 5,510 s each on 4 vCPUs (AMD EPYC).", "r²SCAN relaxation in our DFT code, 128 runs (164 atoms): 138 to 979 s each on 16 vCPUs (AMD EPYC, Intel Xeon).", "HSE06 single point in our DFT code, 4 runs (164 atoms): 504 to 807 s each on 16 vCPUs (AMD EPYC)."]}